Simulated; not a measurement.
{"formula": "Ni4Pd2O9", "space_group": "P-3c1", "property": "band gap", "method": {"name": "HSE06, without phonons or spin–orbit coupling", "program": "dft", "known_error": "In our tests HSE06 and r²SCAN disagreed on which magnets are half-metals, as on Co₂MnSi and Co₂FeSi, and we have no test of one spin's gap against measurement."}, "notes": ["HSE06 exaggerates a metal's splitting of the spins, and can make a half-metal of one that really has no such gap, or no moments.", "The calculation keeps the crystal's symmetry, so it could miss a gap that needs orbitals or charges to order, or atoms to pair.", "The remaining notes are on the crystal's structure and ground state.", "r²SCAN+U can choose the wrong magnetic order, or give one to a crystal that really has none."], "caution": "The crystal's structure or ground state is in some doubt; see the notes after the results.", "values": {"band_gap_eV": 0.0, "gap_of_one_spin_eV": 3.13, "sizes_of_the_largest_moments_within_atomic_spheres_μB": {"Ni": 1.61}}, "structure": {"cell": {"a": 5.017, "c": 13.597}, "sites": [["Ni", "4d", "1/3", "2/3", 0.013], ["Ni", "4d", "1/3", "2/3", 0.3176], ["Pd", "4c", 0, 0, 0.1499], ["O", "6f", 0.301, 0, 0.25], ["O", "12g", 0.0235, 0.3646, 0.9181]], "relaxed_in": "r²SCAN+U (U = 2.4 eV on Ni)", "starting_structure": "a calculated one from the Alexandria database"}, "ground_state": {"method": "r²SCAN+U", "program": "dft", "energy_above_hull_meV_per_atom": 40, "band_gap_eV": 0.0, "magnetic_order": "ferromagnetic", "kind_of_order_is_decided_in_this_method": false}, "notes_on_the_results": {"notes": ["It is a half-metal in HSE06: the minority spin has a gap of 3.13 eV, with the Fermi level about 1.3 eV above the gap's lower edge.", "In r²SCAN+U it is a half-metal too.", "The remaining notes are on the crystal's structure and ground state.", "The magnetic order is undecided, since the lowest states are too close to rank with confidence.", "The Ni ions lie on a symmetry axis and, by a rough count from the net moment, may have their d level partly filled, and no run started from a Jahn–Teller distortion that alternates from ion to ion. So r²SCAN+U could have missed a gap that needs such a distortion, or an order of the orbitals or charges.", "The ground state's Fermi level lies about 0.4 eV below a gap of about 0.7 eV, with 4 holes between them for every 30 atoms.", "The crystal comes out as a metal with its U, which suits insulators: a U favours moments, and an order of charges or orbitals that would open a gap can be missed."]}, "run_times": {"this_property": ["HSE06 single point with band energies, 2 runs (30 atoms, 54 k-points, bands at 8 k-points, spin-polarised): 76 s to 3.2 min each on 32 vCPUs.", "PBEsol+U single point, 6 runs (30 atoms, 9 k-points, spin-polarised): 11 to 37 s each on 4 vCPUs (Intel Xeon), summing to 2.7 min.", "PBEsol+U search for the lowest filling of the orbitals (30 atoms, 9 k-points, spin-polarised, light settings): 30 s on 4 vCPUs (Intel Xeon).", "Together these used 2.6 vCPU-hours."]}}